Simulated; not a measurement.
{"formula": "Hf2FeNiBi2", "space_group": "I-42d", "property": "lattice thermal conductivity", "of": {"temperature_K": 300}, "method": {"name": "the phonons' Boltzmann equation with three-phonon, four-phonon and isotope scattering, and wave-like tunnelling between branches, on forces from r²SCAN", "program": "The DFT code, phono3py 4.13 and FourPhonon 1.3, with our own scripts for the force constants", "known_error": "In our test of r²SCAN near 300 K on 44 crystals that are bonded in three dimensions, it lay typically 13% above single crystals' measured values and 50% above polycrystals', and one in ten was off by a factor of 2."}, "notes": ["The conductivity is a mean over directions, for the perfect lattice as it is at 0 K, whether or not that survives to this temperature.", "The force constants were fitted to the forces in 118 randomly displaced supercells, with Born charges found by perturbation theory with r²SCAN.", "The strongest bonds set the cubic forces' share, which says little of a loosely held atom.", "The carriers' medians are weighted by the heat that each mode carries, and that of the free path needn't be the product of the other two. These medians follow whichever modes still carry the heat, so more scattering can raise them.", "Branches are counted from the lowest at each wavevector.", "The phonons' mesh has 810 wavevectors, and a listed mode's share of the heat is that of all its equivalent wavevectors together. The modes nearest Γ also stand for the longer waves that the mesh misses, so their shares, and those of the lowest frequencies, depend on the mesh.", "Tunnelling between branches is in the conductivity, and is left out of the shares of the heat and of the medians.", "The crystal is taken as perfectly ordered, and any mixing of its elements on one kind of site, as in a solid solution, would usually lower the conductivity, and greatly if their masses differ widely.", "Wavevectors q are in the reciprocal axes of the conventional cell.", "The vibrations are calculated without spin–orbit coupling, which can shift them with such heavy atoms.", "The remaining notes are on the crystal's structure and ground state.", "r²SCAN puts the magnetic metals Cr, Fe and Co too low in energy beside many of their compounds, so one that has been made can seem unstable, most of all where that element is among its competing phases."], "caution": "The crystal's structure or ground state is in some doubt; see the notes after the results.", "structure": {"cell": {"a": 6.181, "c": 12.339}, "sites": [["Hf", "8d", 0.2431, 0.25, 0.125], ["Fe", "4a", 0, 0, 0], ["Ni", "4b", 0, 0, 0.5], ["Bi", "8d", 0.7517, 0.25, 0.125]], "relaxed_in": "r²SCAN", "starting_structure": "a calculated one from the Open Quantum Materials Database"}, "values": {"conductivity_W_per_m_K": 16, "conductivity_by_axis_W_per_m_K": {"a": 16, "b": 16, "c": 16}, "isotopically_pure_conductivity_W_per_m_K": 16, "conductivity_in_100_nm_grains_W_per_m_K": 9.5, "conductivity_by_axis_within_one_100_nm_grain_W_per_m_K": {"a": 9.6, "b": 9.6, "c": 9.3}, "frequency_below_which_heat_is_carried_in_100_nm_grains_cm-1": {"50%": 84, "90%": 132}, "percent_of_heat_by_the_lowest_three_branches_in_100_nm_grains": 39, "lattice_thermal_diffusivity_mm2_per_s": 7.9, "isochoric_heat_capacity_MJ_per_m3_K": 2.01, "heat_carriers": {"median_free_path_nm": 47, "median_speed_km_per_s": 2.1, "median_lifetime_ps": 20, "percent_of_heat_capacity_that_carries_half_the_heat": 3.2}, "frequency_below_which_heat_is_carried_cm-1": {"50%": 68, "90%": 122}, "percent_of_heat_by_frequency_cm-1": {"0 to 20": 7, "20 to 40": 21, "40 to 60": 17, "60 to 80": 15, "80 to 100": 21, "100 to 120": 9, "120 to 140": 6, "over 140": 4}, "percent_of_heat_by_branch": {"1": 17, "2": 18, "3": 19, "4": 2, "5": 2, "6": 3, "7 to 36": 38}, "modes_that_carry_the_most_heat": [{"branch": 3, "at": "q = (1/9, 0, 1/5)", "equivalent_wavevectors": 8, "frequency_cm-1": 34, "speed_km_per_s": 4.1, "lifetime_ps": 110, "percent_of_heat": 3.2}, {"branch": 3, "at": "q = (1/9, 0, 0)", "equivalent_wavevectors": 4, "frequency_cm-1": 27, "speed_km_per_s": 4.4, "lifetime_ps": 140, "percent_of_heat": 2.9}, {"branch": 3, "at": "q = (1/9, 1/9, 1/5)", "equivalent_wavevectors": 8, "frequency_cm-1": 41, "speed_km_per_s": 3.9, "lifetime_ps": 70, "percent_of_heat": 1.7}, {"branch": 2, "at": "q = (1/9, 0, 0)", "equivalent_wavevectors": 4, "frequency_cm-1": 13, "speed_km_per_s": 2.1, "lifetime_ps": 340, "percent_of_heat": 1.7}, {"branch": 1, "at": "q = (1/9, 0, 0)", "equivalent_wavevectors": 4, "frequency_cm-1": 13, "speed_km_per_s": 2.1, "lifetime_ps": 330, "percent_of_heat": 1.6}, {"branch": 3, "at": "q = (1/9, 1/9, 0)", "equivalent_wavevectors": 4, "frequency_cm-1": 35, "speed_km_per_s": 4.0, "lifetime_ps": 94, "percent_of_heat": 1.4}, {"branch": 1, "at": "q = (1/9, 0, 1/5)", "equivalent_wavevectors": 8, "frequency_cm-1": 17, "speed_km_per_s": 2.1, "lifetime_ps": 170, "percent_of_heat": 1.4}, {"branch": 3, "at": "q = (0, 0, 1/5)", "equivalent_wavevectors": 2, "frequency_cm-1": 24, "speed_km_per_s": 4.4, "lifetime_ps": 130, "percent_of_heat": 1.2}], "heat_capacity_weighted_anharmonic_linewidth_percent_of_frequency": 0.69, "cubic_forces_at_classical_thermal_displacements_percent_of_harmonic": 12, "four_phonon_percent_of_heat_carrying_phonons_scattering": 4, "tunnelling_percent_of_conductivity": 2}, "ground_state": {"method": "r²SCAN", "program": "dft", "energy_above_hull_meV_per_atom": 69, "magnetic_order": "none"}, "notes_on_the_results": {"notes": ["The conductivity would be 5% higher without four-phonon scattering, and 1% lower in the relaxation-time approximation.", "Our own correction for the longest sound waves, which phono3py's mesh samples poorly, gives 8% of the conductivity.", "The grains' walls are taken to scatter every phonon. The conductivity in grains includes 0.38 W/(m K) of tunnelling, which was calculated again with the walls' scattering added to the modes' widths. The values by axis within one grain include tunnelling.", "By the fitted force constants, the lowest optical mode at Γ is 67 cm⁻¹, with 52% of its kinetic energy on Bi and 48% on Hf; and the lowest mode of the waves that double the cell, at the zone-boundary point q = (0, 0, 1), is 52 cm⁻¹, moving the atoms mostly perpendicular to c, with 51% of its kinetic energy on Bi and 40% on Hf. A mode can be low because its atoms are heavy, so these shares needn't show which atom is held most loosely.", "A separate calculation of its harmonic spectrum, by frozen waves, found no imaginary mode at its own wavevectors.", "The remaining notes are on the crystal's structure and ground state.", "Spin–orbit coupling narrows the gap in r²SCAN little, if at all. In our tests on such compounds of Pb, Bi or Po, that gap was typically 20 to 30% narrower than HSE06's, which may itself be too wide."]}, "run_times": {"this_property": ["Drawing of randomly displaced supercells: 1 s on 4 vCPUs (Intel Xeon).", "r²SCAN single point, 112 runs: from 13 s (36 atoms, 12 k-points) to 64 s (60 atoms, 16 k-points) on 16 vCPUs, summing to 53 min.", "r²SCAN single point, 10 runs (36 atoms, 9 k-points): 38 to 43 s each on 4 vCPUs (AMD EPYC), summing to 6.7 min.", "r²SCAN DFPT permittivity and Born charges with their ground state (12 atoms, 5×5×5 k-mesh, further k-points of its own for the field's response): 47 s on 16 vCPUs (AMD EPYC).", "phono3py and FourPhonon, phonon Boltzmann transport with three-phonon scattering and randomly sampled four-phonon processes, after a fit of force constants to given forces (12 atoms, 810 three-phonon q-points): 4.4 min on 16 vCPUs (Intel Xeon).", "Together these used 16 vCPU-hours."]}}